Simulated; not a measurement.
{"molecule": "CF2Cl2", "what": "The cross section and rate for the ionisation of dichlorodifluoromethane by electrons, with its polarisability, in the gas", "formula": "CCl2F2", "about": "Each species is calculated as one molecule in vacuum, in its lowest form found. Molecules are chosen to fill series, and some have never been made.", "series": ["The ions of MF2Cl2, in the gas", "The ions of CCl2X2, in the gas", "The ions of CF2X2, in the gas", "The ions of CFₙCl2, in the gas", "The ions of CF₄₋ₙClₙ, in the gas", "The ions of CF2Clₙ, in the gas"], "method": {"structure": "The lowest form found of the neutral, a singlet, from starts that the learned potential OrbMol-v2 proposed. It was relaxed in ωB97X-D3(BJ), in PySCF.", "cross_section": "The binary-encounter-Bethe (BEB) model of Kim and Rudd (Phys. Rev. A 50, 3954), a formula with no fitted constant, on the binding and kinetic energies of Hartree–Fock orbitals from PySCF 2.15.1. Those are in def2-TZVP. The level with the largest share (94%) of the orbital that ωB97X-D3(BJ)'s ion lacks is moved to ωB97M-V's vertical ionisation energy, as is any that lies above that, and the others keep Hartree–Fock's energies, which are often too deep. The rates depend strongly on those levels, so they're rougher than the peak. It's the total over all the ions that a collision gives, but leaves out excitation followed by autoionisation. Orbitals of like energies are listed together. Atoms beyond Ne have that basis uncontracted, and SBKJC core potentials, after Huo and Kim (Chem. Phys. Lett. 319, 576). Ionisation from those cores is left out.", "on_G₀W₀'s_levels": "The same sum, on ωB97X-D3(BJ)'s orbitals in that basis, with their binding energies from PySCF's G₀W₀ (density-fitted, by analytic continuation), and with no level moved. Each estimates a band of the photoelectron spectrum, without spin–orbit coupling, though beyond about 20 eV a real band often breaks up into satellites. Levels that DFT puts deeper than 40 eV only keep DFT's energies, and are marked so. A level's make-up is Löwdin's, in the free atoms' orbitals.", "dipole_and_polarisability": "ωB97M-V without its VV10 term, in PySCF, with all electrons in x2c-TZVPPall and diffuse functions. The polarisability is the electronic part alone, from the dipole in small static fields."}, "checks_against_measurements": ["On 13 measured peak cross sections of main-group molecules (etchants, CO2 and halides of Si, Ga, Ge and Sn), BEB on Hartree–Fock's levels is off by a mean of 1.54 Å² (20.6%), and it misses the limits that were set beforehand (20% in values, 50% in their differences, and 85% of those with the right sign). Its mean signed error is -9.8%, and its largest is 3.71 Å². Its differences between related molecules are 38% off, and 10 of the 11 that are clearly not zero have the right sign. On those 13, BEB on G₀W₀'s levels is off by 22.7%, and misses the limits too. On 7 more (alcohols, oxides of nitrogen and C2H2), which are too few to judge, the two are off by 12.5% and 20.6%, or 16.1% and 19.5% with a rough value for SiMe4.", "The rates, and the cross sections away from the peak, aren't checked.", "On 240 measured photoelectron bands up to 20 eV, of 50 small closed-shell molecules with no metal (matched in order), G₀W₀ is off by a mean of 0.24 eV (1.6%) and at most 1.0 eV, which passes the limit of 3% that was set beforehand. On 58 measured first bands of closed shells, many with heavy atoms, G₀W₀ is off by a mean of 0.15 eV (1.3%) and at most 0.5 eV, which passes the limit of 3% that was set beforehand. Radicals' aren't checked.", "On 16 measured polarisabilities (of hydrides, halides, three metallocenes and OsO4), ωB97M-V is off by a mean of 0.31 Å³ (3.6%), which passes the limit of 6% that was set beforehand, as do its trends. Its mean signed error is -2.2%, and its largest is 0.93 Å³. Its differences between related molecules are 11% off, and 23 of the 23 that are clearly not zero have the right sign."], "vertical_ionisation_energy_eV": {"ωB97M-V": 12.11, "PBE0-D3(BJ)": 11.86, "r²SCAN-D4": 11.67, "B2GP-PLYP-D3(BJ)": 12.08, "CCSD(T)": 12.24}, "Hartree–Fock_orbitals_[binding_eV,kinetic_eV,electrons]": [[12.9, 26.3, 2, "moved to the ionisation energy"], [13.4, 27.4, 2], [14.0, 28.5, 2], [14.3, 26.2, 2], [15.5, 49.8, 2], [18.0, 57.8, 2], [18.6, 92.1, 2], [19.6, 86.1, 2], [21.7, 62.5, 4], [22.5, 75.9, 2], [25.6, 68.2, 2], [31.1, 17.1, 2], [33.0, 26.7, 2], [45.2, 105.3, 2], [47.1, 93.8, 2], [314.4, 436.6, 2], [717.4, 1013.4, 4]], "BEB_cross_section_Å²": {"15 eV": 0.487, "20 eV": 2.05, "30 eV": 4.84, "50 eV": 7.67, "70 eV": 8.6, "100 eV": 8.76, "200 eV": 7.41, "500 eV": 4.59, "1000 eV": 2.84}, "its_peak": {"eV": 90, "Å²": 8.79}, "BEB_rate_coefficient_for_Maxwellian_electrons_m³_per_s": {"kT = 2 eV": {"value": 6.8e-17, "with_the_methods'_highest_and_lowest_ionisation_energies": [6.5e-17, 7.8e-17]}, "kT = 3 eV": {"value": 8.2e-16, "with_the_methods'_highest_and_lowest_ionisation_energies": [8e-16, 8.9e-16]}, "kT = 5 eV": {"value": 7.2e-15, "with_the_methods'_highest_and_lowest_ionisation_energies": [7.1e-15, 7.5e-15]}, "kT = 10 eV": {"value": 4.7e-14, "with_the_methods'_highest_and_lowest_ionisation_energies": [4.7e-14, 4.8e-14]}}, "on_G₀W₀'s_levels": {"G₀W₀_levels_[binding_eV,kinetic_eV,electrons,make-up]": [[12.3, 27.3, 2, "99% Cl 3p"], [12.7, 30.2, 2, "95% Cl 3p"], [13.2, 33.1, 2, "87% Cl 3p"], [13.6, 27.0, 2, "94% Cl 3p"], [14.4, 59.4, 2, "46% Cl 3p, 45% F 2p"], [16.2, 90.2, 2, "95% F 2p"], [16.4, 69.8, 2, "69% F 2p, 24% Cl 3p"], [17.0, 84.4, 2, "94% F 2p"], [19.4, 52.3, 4, "44% F 2p, 22% Cl 3p"], [20.5, 77.7, 2, "72% F 2p"], [22.9, 70.1, 2, "48% F 2p"], [26.4, 17.3, 2, "75% Cl 3s, 22% C 2p"], [28.7, 27.6, 2, "59% Cl 3s"], [38.9, 105.6, 2, "82% F 2s"], [40.8, 92.0, 2, "70% F 2s"], [287.7, 436.1, 2, "100% C 1s", "DFT's"], [675.5, 1012.8, 4, "100% F 1s", "DFT's"]], "BEB_cross_section_Å²": {"15 eV": 0.654, "20 eV": 2.48, "30 eV": 5.68, "50 eV": 8.79, "70 eV": 9.76, "100 eV": 9.87, "200 eV": 8.28, "500 eV": 5.1, "1000 eV": 3.15}, "its_peak": {"eV": 88, "Å²": 9.92}, "BEB_rate_coefficient_for_Maxwellian_electrons_m³_per_s": {"kT = 2 eV": 8.4e-17, "kT = 3 eV": 1e-15, "kT = 5 eV": 8.6e-15, "kT = 10 eV": 5.5e-14}, "agreement": "Its first level, at 12.31 eV, is 2% above ωB97M-V's vertical ionisation energy without its spin–orbit shift. Its peak is 13% above that on Hartree–Fock's levels, and its rate at kT = 3 eV is 23% above theirs."}, "in_ωB97M-V": {"dipole_moment_D": 0.54, "mean_polarisability_Å³": 6.64}, "atoms_in_ωB97X-D3(BJ)_Å": "C 0.000 0.000 0.000; F -0.670 -1.149 -0.106; F -0.881 0.997 -0.103; Cl 0.784 0.074 1.569; Cl 1.167 0.116 -1.307", "run_times": ["ωB97X-D3(BJ) relaxations of a neutral species, with its vibrations, and its single points in four functionals and with spin–orbit coupling, and its ions at that structure, its Hartree–Fock orbitals and its dipole in small fields, in PySCF (5 atoms): 234 s on 4 vCPUs (AMD EPYC).", "ωB97X-D3(BJ) single points of a neutral and its cation, with the neutral's Hartree–Fock orbitals and G0W0 levels, in PySCF (5 atoms): 38 s on 4 vCPUs (AMD EPYC)."]}